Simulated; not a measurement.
{"formula": "Yb5Re2O12", "space_group": "C2/m", "property": "relaxed structure and formation energy", "method": {"name": "r²SCAN", "program": "our DFT code", "known_error": "On oxides and halides in our tests, it missed measured formation enthalpies by 0.07 eV per atom and volumes by 1% on average. Its competing phases and elements may have used any of our builds. Put on one zero, their energies agreed within 0.13 meV per atom in nine of ten, but about one magnetic run in fifty ended in another state."}, "notes": ["A learned potential took the relaxation's first steps, and DFT finished it. No distortion of lower symmetry was looked for, except any that an order of spins or orbitals brings, so the crystal may be unstable against one.", "The values with spin–orbit coupling rest on a further run, with no atom moved and the spins started along c. All the others leave it out. In our tests on six compounds, our DFT code and VASP differed by 0.01 eV per atom on average in the coupling's effect on the formation energy.", "The hull is built from a list of measured and predicted phases of these elements, in the same method. Most of those were relaxed by a learned potential and then loosely by DFT, which in a few left the potential's cell as it was.", "In our tests the cohesive energies of 22 transition metals missed by 0.4 eV per atom on average, and a compound carries its elements' errors in proportion.", "The states at the Fermi level are averaged over about 0.1 eV.", "A label such as Yb1 counts that element's sites, in the structure's order.", "The formation energy is relative to fcc Yb, hcp Re and O₂ molecules.", "Our list of phases has no other structure of this formula, so none was compared.", "r²SCAN binds trivalent Yb too weakly, by about 0.6 eV for each Yb atom beyond its usual error, and divalent YbCl₂ by 0.4, in our tests against measurement. It also puts Yb's filled 4f levels too high, which narrows the gap of a compound of divalent Yb or closes it.", "r²SCAN can give a metal moments that are too large, or that the real one lacks, and can choose the wrong order."], "caution": "Some of these results are doubtful; see the notes after them.", "structure": {"cell": {"a": 12.239, "b": 5.577, "c": 7.462, "beta": 108.13}, "sites": [["Yb", "2a", 0, 0, 0], ["Yb", "4i", 0.3034, 0, 0.1381], ["Yb", "4i", 0.3164, 0, 0.6816], ["Re", "4h", 0, 0.2151, 0.5], ["O", "4i", -0.0001, 0, 0.7065], ["O", "4i", 0.4981, 0, 0.3224], ["O", "8j", 0.1539, 0.2519, 0.0736], ["O", "8j", 0.1626, 0.2501, 0.5816]], "relaxed_in": "r²SCAN", "before_relaxation": {"source": "a calculated one from the Alexandria database", "space_group": "C2/m", "cell": {"a": 12.42, "b": 5.765, "c": 7.665, "beta": 108.23}, "sites": [["Yb", "2a", 0, 0, 0], ["Yb", "4i", 0.3021, 0, 0.1283], ["Yb", "4i", 0.3169, 0, 0.6901], ["Re", "4h", 0, 0.2232, 0.5], ["O", "4i", 0.0013, 0, 0.6978], ["O", "4i", 0.4982, 0, 0.3288], ["O", "8j", 0.1536, 0.2515, 0.0752], ["O", "8j", 0.1575, 0.2498, 0.5771]]}}, "values": {"formation_energy_eV_per_atom": -2.924, "energy_above_hull_meV_per_atom": 0, "cohesive_energy_eV_per_atom": 6.04, "band_gap_eV": 0.0, "states_at_fermi_level_per_eV_per_atom": 0.56, "unenhanced_sommerfeld_coefficient_mJ_per_K2_per_mol_of_atoms": 1.31, "density_g_per_cm3": 9.81, "volume_Å3_per_atom": 12.74, "magnetic_order": "ferromagnetic", "kind_of_order_is_decided_in_this_method": false, "net_moment_μB_per_formula_unit": 4.0, "formation_energy_with_spin_orbit_eV_per_atom": -2.945, "band_gap_with_spin_orbit_eV": 0.0, "states_at_fermi_level_with_spin_orbit_per_eV_per_atom": 0.5, "dimensions_of_bonding": 3, "is_polar": false, "nearest_neighbours_Å": {"Re–O": 1.9, "Yb–O": 2.19}, "neighbours": {"Yb1": "6 O (2 at 2.19 and 4 at 2.28 Å) [YbO₆ octahedron, angles 76 to 104°]", "Yb2 and Yb3": "7 O at 2.23 to 2.49 Å", "Re": "6 O (2 at 1.90, 2 at 1.95 and 2 at 2.06 Å) and 1 Re at 2.40 Å [ReO₆ octahedron, angles 79 to 104°]", "O1": "2 Re at 1.95 Å (76° apart) and 1 Yb at 2.19 Å", "O2": "2 Re at 2.06 Å (101° apart) and 2 Yb at 2.28 and 2.35 Å", "O3": "4 Yb (1 at 2.23, 1 at 2.24 and 2 at 2.28 Å)", "O4": "1 Re at 1.90 Å and 3 Yb (1 at 2.27, 1 at 2.44 and 1 at 2.49 Å)"}, "shortest_distances_of_other_pairs_Å": {"Yb–Re": 3.36, "Yb–Yb": 3.46}, "lowest_mixture_of_other_formulas": [{"formula": "Yb6ReO12", "space_group": "R-3", "share_of_atoms": 0.833, "formation_energy_eV_per_atom": -3.156, "structure_is_by_analogy": true}, {"formula": "ReO2", "space_group": "Pbcn", "share_of_atoms": 0.158, "formation_energy_eV_per_atom": -1.644, "structure_is_from": "the Materials Project"}, {"formula": "Re", "share_of_atoms": 0.009}], "energy_above_that_mixture_meV_per_atom": -34}, "notes_on_the_results": {"notes": ["Through its 6 O, Yb1 shares edges with 2 Yb, and corners with 8 Yb (Yb–O–Yb 120 to 124°) and 4 Re. Through its 7 O, Yb2 shares edges with 7 Yb and 2 Re, and corners with 3 Yb. Through its 7 O, Yb3 shares edges with 6 Yb and 2 Re, and corners with 3 Yb and 2 Re. Through its 6 O, Re shares edges with 4 Yb and 2 Re, and corners with 4 Yb.", "The relaxed crystal is itself among the listed phases, one built by analogy with a form of Tm₅Re₂O₁₂.", "The magnetic order is undecided, since the lowest states are too close to rank with confidence.", "With an open 4f shell on Yb, the crystal may really have a gap: in our tests r²SCAN left none in NaYbS₂, to which HSE06 gave 2.2 eV."]}, "run_times": {"relaxation_and_ground_state": ["The learned potential PET-MAD, first guess at the structure, which DFT may not use (19 atoms): 17 s on 4 vCPUs (Intel Xeon).", "Our DFT code, r²SCAN single point, 2 runs (19 atoms): 23 s (120 k-points, light settings) and 32 s (36 k-points, spin-polarised) on 4 vCPUs (Intel Xeon).", "Our DFT code, r²SCAN single point, 23 runs (spin-polarised): from 16 s (19 atoms, 120 k-points, light settings) to 2.1 min (38 atoms, 200 k-points) on 16 vCPUs (Intel Xeon), summing to 20 min.", "Our DFT code, r²SCAN relaxation (19 atoms, 180 k-points, spin-polarised, 9 steps): 78 s on 16 vCPUs (Intel Xeon).", "Our DFT code, r²SCAN single point with band energies, 3 runs (19 atoms, 400 k-points, spin-polarised): from 42 s (bands at 10 k-points) to 2.8 min (bands at 282 k-points) on 16 vCPUs (Intel Xeon), summing to 4.8 min.", "Our DFT code, r²SCAN single point with density of states (19 atoms, 100 k-points, 800-point k-mesh for the density of states, spin-polarised): 83 s on 16 vCPUs (Intel Xeon).", "Our DFT code, r²SCAN+SOC single point with density of states (19 atoms, 100 k-points, 800-point k-mesh for the density of states): 25 min on 16 vCPUs (Intel Xeon).", "Together these used 14 vCPU-hours."]}}